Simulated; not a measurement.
{"formula": "RbInMo2O8", "space_group": "P-3m1", "property": "band gap under pressure", "method": {"name": "r²SCAN, from cells of slightly less and more volume with the shape and atoms relaxed, at 0 K", "program": "dft", "known_error": "In our tests of r²SCAN on nine mostly stiff crystals without moments, the gap's dE/d ln V was on average 1.0 eV from the measured one and its dE/dP 7 meV per GPa, though a soft crystal's error per GPa can be many times that."}, "notes": ["The remaining notes are on the crystal's structure and ground state.", "A real form can lie above another if it is made at high pressure or temperature. DFT can also misrank two forms, as r²SCAN puts rutile above anatase, and hcp Co above bcc.", "In a wide-gap oxide of Ti, V, Nb, Ta, Mo or W, the gap in r²SCAN is typically 0 to 15% below the measured edge of absorption, by our tests."], "caution": "Some of these results are doubtful; see the notes after them.", "values": {"gap_slope_with_pressure_meV_per_GPa": 23.8, "gap_slope_with_log_volume_eV": -0.65, "least_direct_gap_slope_with_log_volume_eV": -0.65, "hydrostatic_bulk_modulus_GPa": 27.2}, "structure": {"cell": {"a": 5.855, "c": 7.593}, "sites": [["Rb", "1a", 0, 0, 0], ["In", "1b", 0, 0, 0.5], ["Mo", "2d", "1/3", "2/3", 0.2559], ["O", "2d", "1/3", "2/3", 0.0294], ["O", "6i", 0.1667, 0.8333, 0.3292]], "relaxed_in": "r²SCAN", "starting_structure": "a calculated one from the Materials Project"}, "ground_state": {"method": "r²SCAN", "program": "dft", "energy_above_hull_meV_per_atom": 7, "band_gap_eV": 4.63, "magnetic_order": "none"}, "notes_on_the_results": {"notes": ["With 2% less and more volume (steps of 0.02 in ln V), and the shape and atoms relaxed, the pressure changes by +0.60 and −0.49 GPa, which is a bulk modulus of 27.2 GPa. Each 1% of volume changes a by 0.13% and c by 0.74%.", "The r²SCAN gap changes by +14 meV when squeezed and by −11 meV when stretched, so dE/d ln V is −0.65 eV and dE/dP is 23.8 meV per GPa.", "The gap stays direct, so the least direct gap has nearly the same slope.", "A slope of under 1 eV in the volume is within the method's error, so even its sign is unsure.", "The remaining notes are on the crystal's structure and ground state.", "The crystal lies 7 meV per atom above another structure of this formula, a measured one (COD 1526668) in space group Pnma."]}, "run_times": {"this_property": ["r²SCAN relaxation in a fixed cell, 5 runs (12 atoms, 240 k-points): from 9 s (4 steps) to 15 s (5 steps) on 16 vCPUs (AMD EPYC), summing to 55 s.", "r²SCAN single point with band energies, 3 runs (12 atoms, 48 k-points, bands at 35 k-points): 8 to 9 s each on 4 vCPUs (AMD EPYC), summing to 25 s.", "Together these used 16 vCPU-minutes."]}}